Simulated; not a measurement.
{"formula": "V2O3", "space_group": "R-3c", "property": "relaxed structure and ground state", "method": {"name": "PBE0", "program": "dft", "in_general": "The crystal is relaxed with density functional theory in a plane-wave PAW code, using PBE0, a hybrid functional with a quarter of exact exchange, with spin. DFT starts from a learned potential's guess (PET-MAD or PET-OMat) where that lies near the starting structure, and from the starting structure too where the guess goes far. A few collinear magnetic orders are tried wherever a moment survives, and the relaxation keeps the starting symmetry unless such an order lowers it. All this is at 0 K, for perfectly ordered crystals, without zero-point energy, spin–orbit coupling, a Hubbard U or long-range dispersion forces. Here r²SCAN relaxes each crystal first and searches its magnetic orders. PBE0 then relaxes it again on a coarser k-mesh, and its energy is corrected to the usual mesh by the change that r²SCAN shows between the two. In HSE06, where we tested it, that leaves an error of about 2 meV per atom in an insulator, and up to 20 in a metal. Where both functionals give a crystal no moments and a gap of over 0.15 eV, and r²SCAN shows that the coarser mesh displaces its structure, that is corrected in the same way."}, "caution": "Some of these results are doubtful; see the notes after them.", "structure": {"cell": {"a": 5.016, "c": 13.857}, "sites": [["V", "12c", 0, 0, 0.1501], ["O", "18e", 0.3053, 0, 0.25]], "relaxed_in": "PBE0", "starting_structure": "a measured one from the Crystallography Open Database", "before_relaxation": {"space_group": "R-3c", "cell": {"a": 4.942, "c": 14.016}, "sites": [["V", "12c", 0, 0, 0.1533], ["O", "18e", 0.3198, 0, 0.25]]}}, "values": {"volume_Å3_per_atom": 10.06, "density_g_per_cm3": 4.95, "band_gap_eV": 2.83, "least_direct_gap_eV": 2.94, "magnetic_order": "antiferromagnetic", "net_spin_moment_μB_per_formula_unit": 0.0, "largest_atomic_spin_moment_μB": 1.48}, "measured": ["Measured at an unlisted temperature: a = 4.942 Å and c = 14.016 Å (Rozier et al., Zeitschrift für anorganische und allgemeine Chemie 628, 1236, 2002; COD 1532124). The relaxed volume is 1.9% larger. In the measured cell, the relaxed fractional coordinates put every atom within 0.08 Å of its measured place."], "notes_on_the_results": {"notes": ["Relaxed V₂O₃: space group R-3c, 10 atoms in the primitive cell, 10.06 Å³ per atom, 4.95 g/cm³", "Neighbours: V has 6 O (3 at 1.98 and 3 at 2.06 Å) [VO₆ octahedron, angles 80 to 100°]. O has 4 V (2 at 1.98 and 2 at 2.06 Å). The shortest V–V distance is 2.77 Å.", "Formation energy: −2.812 eV per atom, from bcc V (space group Im-3m) and O₂ molecules.", "Magnetism: undecided, since the states that were compared may fill their orbitals differently. The results here are for the one that ends lowest, which is antiferromagnetic, with no net moment. That doubt is from r²SCAN's search. Spins are parallel out to 2.77 Å, and opposed in 2/3 of the V–V pairs at 2.93 Å and in 2/3 at 3.44 Å. The spins form alternating (110) layers, 2.5 Å apart. The moments within atomic spheres, whose radii are about 0.4 of each atom's shortest bond and so grow with it, are V ±1.48 μB. r²SCAN searched the magnetic orders from 14 collinear starts. PBE0 ran two states with opposed spins, and the lowest was then relaxed in it, as were parallel spins. In PBE0 it lies 26 meV per V below them.", "This order strains the crystal by up to 2.0% and shifts atoms by up to 0.05 Å, which is averaged out in the structure above. Before that averaging, V has 6 O at 1.94 to 2.10 Å.", "PBE0 began from r²SCAN's result, and ran on a coarser k-mesh. r²SCAN makes this crystal a metal, unlike PBE0, so it can't correct the energy for that mesh, which may leave it off by a few meV per atom.", "r²SCAN had relaxed the crystal to 9.90 Å³ per atom.", "The first relaxation, in r²SCAN, ended with no gap, so PBE0 was also started from the starting structure. That start ended within 4 meV per atom of the first, which is too near to rank them on these k-meshes. The first one's result is given.", "Band gap (PBE0): 2.83 eV, indirect. The least direct gap is 2.94 eV. That is in the zone of the magnetic cell, which is twice as large as the crystal's primitive cell and folds its bands. On this structure r²SCAN has no gap."]}, "run_times": {"this_calculation": ["r²SCAN single point, 22 runs: from 3 s (10 atoms, 200 k-points, light settings) to 1.8 min (10 atoms, 200 k-points, spin-polarised, light settings) on 4 vCPUs, summing to 10 min.", "r²SCAN single point, 26 runs (spin-polarised): from 6 s (20 atoms, 100 k-points, light settings) to 1.9 min (20 atoms, 432 k-points) on 16 vCPUs, summing to 14 min.", "r²SCAN relaxation, 5 runs (spin-polarised): from 62 s (10 atoms, 432 k-points, 6 steps) to 3.2 min (20 atoms, 200 k-points, 8 steps) on 16 vCPUs, summing to 9.3 min.", "r²SCAN+U single point, 38 runs: from 5 s (10 atoms, 5×5×5 k-mesh, light settings) to 35 s (20 atoms, 64 k-points, spin-polarised, light settings) on 4 vCPUs, summing to 11 min.", "r²SCAN+U single point, 3 runs (20 atoms, spin-polarised): from 20 s (64 k-points, light settings) to 39 s (216 k-points) on 16 vCPUs, summing to 91 s.", "r²SCAN+U search for the lowest filling of the orbitals, 4 runs (spin-polarised, light settings): from 5 s (20 atoms, 18 k-points) to 50 s (10 atoms, 25 k-points) on 4 vCPUs, summing to 1.7 min.", "PBE0 single point, 13 runs (spin-polarised): from 56 s (10 atoms, 128 k-points) to 12 min (20 atoms, 64 k-points) on 16 vCPUs, summing to 78 min.", "PBEsol+U single point, 12 runs (spin-polarised): from 2 s (10 atoms, 25 k-points) to 11 s (20 atoms, 18 k-points) on 4 vCPUs, summing to 73 s.", "PBEsol+U search for the lowest filling of the orbitals, 6 runs (spin-polarised, light settings): from 27 s (10 atoms, 25 k-points) to 3.6 min (20 atoms, 18 k-points) on 4 vCPUs, summing to 7.2 min.", "PBE0 relaxation, 6 runs (spin-polarised): from 4.3 min (10 atoms, 128 k-points, 5 steps) to 82 min (20 atoms, 64 k-points, 9 steps) on 16 vCPUs, summing to 3.8 h.", "r²SCAN single point with band energies, 2 runs (20 atoms, 432 k-points, spin-polarised): 64 s (bands at 24 k-points) and 73 s (bands at 324 k-points) on 16 vCPUs (AMD EPYC).", "PBE0 single point with band energies (20 atoms, 72 k-points, bands at 4 k-points, spin-polarised): 11 min on 16 vCPUs (Intel Xeon).", "Together these used 93 vCPU-hours."]}}